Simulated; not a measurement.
{"material": "amorphous SiO₂/largely crystalline HfO₂ with an oxide layer of 75% Al and 25% Pb", "family": "dipole layers between amorphous silica and largely crystalline hafnia", "design": {"dopant": "Pb", "codopant": "Al", "share": 75}, "added_cations_1e14_per_cm2": {"Al": 5.44, "Pb": 1.81}, "method": "Learned potentials made this structure. NEP89 quenched the two films, and PET-MAD relaxed them, and then, with every mass set to 25 u, melted the middle of the stack at 5000 K, held it at 3200 K for 4.5 ps, cooled it to 1400 K in 9 ps and then to 100 K, and relaxed it. r²SCAN at 500 eV (PAW, Γ point, dipole correction) then relaxed it for up to 12 steps, towards 0.12 eV/Å. Atoms tagged 0 stayed where the potentials put them, and those tagged 2 moved as one body. The undoped stacks' and crystalline oxides' values were calculated beforehand in the DFT code, with the same PAW files. A threshold shift is the vacuum step of a blank, which is the same stack with a layer of HfO₂, less this stack's.", "check_against_measurements": "This method missed its check: for six elements, differences between mean shifts were 0.32 V off, where 0.25 was allowed and predicting no change gives 0.44. That supports a large change's direction, and not its size. The other quantities are unchecked. Measured with Al alone, in other stacks: +40 mV for each 10¹⁴/cm² (Suarez-Segovia et al., IEEE Electron Device Letters), and +0.12 V for 0.56 nm of its oxide (Zheng et al., IEEE Transactions on Electron Devices, 2022). No measured shift was compared for Pb.", "limits": "There is no silicon channel, gate metal or fixed charge, and the layer was put at the interface by hand. The potentials have no explicit long-range electrostatics. PET-MAD's energies favour large dipoles more than r²SCAN's do, so it probably exaggerates differences between layers. The slab's free faces can set its gap. The melt's height is fixed by an assumed volume for each oxide, which the added thickness mostly repeats.", "note": "This is one small glass. Its step scatters from glass to glass by 0.6 to 1.2 V, depending on the layer, so only the mean of many is a prediction. A state's shares are as the DFT code divides it among the atoms, and another division would give other shares.", "zero_of_the_shifts": "The blank only adds HfO₂ to HfO₂, which should shift nothing, yet its vacuum step lies 0.26 ± 0.05 V from that of the stack with no layer, for an unknown cause. So the zero of these shifts is unsure by about that much, and those from the blank were mostly more negative than the measured ones. This layer's mean shift is negative from the blank and positive from the stack with no layer, so the calculation doesn't show which way it moves a threshold.", "threshold_shift_of_all_cells_V": {"mean": -0.208, "standard_error": 0.081, "cells": 128, "mean_from_the_stack_with_no_layer": 0.057}, "r2SCAN": {"vacuum_step_hafnia_less_silica_eV": -1.267, "slab_gap_eV": 4.172, "highest_filled_state_shares": {"O": 0.95, "Si": 0.03, "Hf": 0.0, "Pb": 0.0, "Al": 0.02}, "lowest_empty_state_shares": {"O": 0.44, "Si": 0.0, "Hf": 0.18, "Pb": 0.38, "Al": 0.0}, "threshold_shift_V": -0.122, "largest_force_left_eV_per_angstrom": 0.387, "dopants": {"Al": {"effective_coordination_number": 4.11, "oxygen_bond_angstrom": 1.794, "share_of_its_oxygens_on_Si": 0.52, "share_of_its_oxygens_on_Hf": 0.57}, "Pb": {"effective_coordination_number": 3.71, "oxygen_bond_angstrom": 2.422, "share_of_its_oxygens_on_Si": 0.12, "share_of_its_oxygens_on_Hf": 0.88}}, "Si_O_Si_bridges": 41, "oxygens_on_one_Si": 14, "O_O_bonds": 0}, "structure_from_the_learned_potentials": {"cell_angstrom": [10.5, 10.5, 29.0], "elements": "O O O Si O O Si Si O O O O O O Si O O Si Si O O O Si O O Si Si Si Si O O O Si Si O O O O O O O O O Si O Si O O O O O O Si Si Si O Si O Si O Si O O Si O Si Si O O O O O O O Hf O O O Hf O O O Hf O O O O Hf Hf Hf O Hf Hf Hf O Hf Hf O Hf O Hf Hf O O O Hf Hf O O O O O Hf O O O Hf O O O Hf Hf O Hf O Hf Hf O O O O O O O O O Hf O O O O O O O Pb O O O O O O O O Al Al Pb O Al O Al Al O Al", "tags": "0010101110110011100001100000111101010111100011001100110001111111000011002121222112111212221121211121112122122111121222122221211111122211222212121111111111111111111", "positions_angstrom": [[1.993, 1.491, 9.002], [4.124, 2.274, 7.606], [1.582, 1.842, 13.697], [9.264, 4.665, 6.081], [8.999, 9.217, 10.298], [5.684, 2.677, 5.574], [4.462, 9.835, 9.637], [3.674, 4.305, 11.304], [7.836, 1.001, 10.292], [8.797, 4.752, 7.636], [9.652, 5.475, 11.626], [0.676, 5.552, 9.5], [2.145, 7.383, 8.066], [10.11, 0.345, 8.758], [6.477, 5.362, 10.919], [0.771, 9.822, 11.865], [3.354, 3.596, 9.883], [0.971, 0.713, 7.995], [4.201, 2.12, 6.0], [4.209, 0.537, 5.638], [8.827, 8.846, 6.091], [3.964, 3.137, 12.37], [8.66, 10.459, 9.34], [0.707, 1.694, 6.712], [6.186, 9.282, 6.07], [2.077, 8.446, 6.833], [9.853, 7.606, 6.401], [4.667, 9.713, 6.458], [6.579, 0.558, 11.249], [6.851, 9.544, 11.742], [7.015, 4.68, 12.281], [6.749, 4.597, 9.49], [0.854, 7.152, 9.03], [10.288, 4.53, 10.472], [7.365, 2.613, 7.705], [4.856, 5.359, 11.038], [4.688, 10.034, 8.047], [2.899, 9.737, 10.099], [5.428, 7.738, 12.893], [0.659, 7.909, 10.422], [3.108, 10.445, 12.587], [10.065, 7.369, 8.027], [2.804, 2.816, 5.427], [7.881, 3.848, 8.623], [5.206, 0.594, 10.366], [8.849, 8.117, 14.199], [1.689, 9.894, 7.438], [1.978, 3.761, 7.704], [2.806, 7.928, 12.018], [6.971, 6.907, 10.912], [3.549, 8.567, 6.158], [7.71, 10.076, 8.094], [2.668, 0.71, 13.928], [2.474, 6.666, 12.962], [2.926, 2.761, 8.573], [8.186, 3.61, 5.408], [1.425, 3.113, 6.318], [5.098, 8.466, 10.207], [10.123, 8.78, 11.342], [9.305, 8.242, 12.627], [6.068, 8.142, 11.479], [0.69, 3.42, 11.287], [6.405, 1.468, 12.574], [2.347, 9.422, 11.59], [9.304, 6.249, 5.664], [7.235, 2.443, 6.083], [7.643, 9.903, 6.484], [7.726, 0.898, 5.792], [9.117, 3.626, 9.726], [2.548, 5.227, 12.125], [0.268, 4.088, 5.748], [0.856, 7.983, 5.849], [8.287, 4.832, 23.539], [6.738, 9.531, 18.437], [1.743, 3.08, 23.163], [9.481, 3.17, 17.743], [8.285, 1.333, 23.535], [0.271, 10.081, 21.778], [9.658, 8.33, 22.065], [2.013, 0.974, 19.28], [4.417, 1.262, 19.934], [0.269, 3.082, 21.776], [5.634, 1.491, 18.117], [4.13, 8.682, 19.712], [0.188, 4.302, 14.093], [2.994, 10.088, 21.58], [1.785, 8.261, 17.009], [1.743, 10.081, 23.166], [1.744, 6.579, 23.159], [6.994, 6.58, 23.167], [5.909, 0.835, 16.273], [2.661, 6.704, 16.194], [4.41, 8.332, 22.062], [5.167, 8.358, 18.011], [3.038, 8.332, 23.532], [8.402, 10.134, 19.378], [0.669, 9.764, 16.344], [9.891, 10.246, 17.979], [6.99, 3.08, 23.164], [7.167, 1.377, 19.416], [8.146, 3.188, 19.387], [8.214, 6.456, 19.393], [0.595, 1.331, 23.592], [4.1, 6.392, 17.529], [3.038, 4.83, 23.53], [9.657, 1.331, 22.064], [0.371, 1.707, 18.327], [5.846, 8.334, 23.592], [5.519, 3.079, 21.774], [4.851, 8.722, 15.883], [9.55, 1.451, 19.924], [6.432, 6.817, 18.44], [3.084, 2.892, 19.506], [2.996, 6.582, 21.576], [7.393, 8.639, 14.577], [5.522, 6.582, 21.777], [4.405, 1.33, 22.064], [0.596, 4.833, 23.589], [8.886, 6.426, 14.361], [8.245, 10.081, 21.581], [6.993, 10.081, 23.164], [9.655, 4.831, 22.064], [8.288, 8.331, 23.537], [5.425, 4.897, 18.383], [0.597, 8.328, 23.59], [9.856, 4.642, 16.368], [7.026, 4.917, 14.248], [4.066, 10.39, 17.757], [1.359, 3.523, 18.869], [9.521, 4.875, 19.965], [6.694, 3.305, 17.858], [8.244, 6.581, 21.581], [0.272, 6.58, 21.77], [5.845, 4.83, 23.589], [0.833, 1.255, 16.503], [9.181, 5.997, 17.642], [4.408, 4.83, 22.06], [5.844, 1.33, 23.59], [2.991, 3.076, 21.577], [3.036, 1.332, 23.54], [4.162, 4.661, 19.896], [8.241, 3.084, 21.58], [9.1, 8.253, 19.872], [5.524, 10.082, 21.771], [7.607, 1.609, 14.961], [6.048, 6.236, 15.237], [4.14, 1.23, 14.474], [4.248, 3.044, 17.894], [8.343, 3.917, 15.342], [0.973, 6.85, 13.496], [6.004, 3.219, 14.521], [1.279, 5.366, 16.621], [2.48, 10.17, 15.199], [1.03, 3.28, 12.958], [3.352, 10.307, 19.584], [1.067, 5.786, 19.126], [6.954, 4.819, 19.782], [4.302, 10.462, 15.917], [9.924, 8.937, 15.105], [5.077, 2.313, 13.366], [5.806, 7.846, 14.591], [3.344, 6.608, 14.341], [10.145, 5.778, 13.239]]}, "structure_after_r2SCAN": {"cell_angstrom": [10.5, 10.5, 29.0], "elements": "O O O Si O O Si Si O O O O O O Si O O Si Si O O O Si O O Si Si Si Si O O O Si Si O O O O O O O O O Si O Si O O O O O O Si Si Si O Si O Si O Si O O Si O Si Si O O O O O O O Hf O O O Hf O O O Hf O O O O Hf Hf Hf O Hf Hf Hf O Hf Hf O Hf O Hf Hf O O O Hf Hf O O O O O Hf O O O Hf O O O Hf Hf O Hf O Hf Hf O O O O O O O O O Hf O O O O O O O Pb O O O O O O O O Al Al Pb O Al O Al Al O Al", "tags": "0010101110110011100001100000111101010111100011001100110001111111000011002121222112111212221121211121112122122111121222122221211111122211222212121111111111111111111", "positions_angstrom": [[1.993, 1.491, 9.002], [4.124, 2.274, 7.606], [1.426, 1.716, 13.621], [9.264, 4.665, 6.081], [8.985, 9.245, 10.307], [5.684, 2.677, 5.574], [4.424, 9.829, 9.599], [3.588, 4.432, 11.226], [7.803, 1.034, 10.266], [8.797, 4.752, 7.636], [9.78, 5.5, 11.559], [0.704, 5.542, 9.416], [2.145, 7.383, 8.066], [10.11, 0.345, 8.758], [6.568, 5.386, 10.869], [0.758, 9.88, 11.792], [3.438, 3.599, 9.857], [0.971, 0.713, 7.995], [4.201, 2.12, 6.0], [4.209, 0.537, 5.638], [8.827, 8.846, 6.091], [3.452, 3.323, 12.498], [8.652, 10.48, 9.334], [0.707, 1.694, 6.712], [6.186, 9.282, 6.07], [2.077, 8.446, 6.833], [9.853, 7.606, 6.401], [4.667, 9.713, 6.458], [6.481, 0.632, 11.153], [6.779, 9.647, 11.74], [7.258, 4.734, 12.163], [6.738, 4.613, 9.44], [0.854, 7.152, 9.03], [10.363, 4.518, 10.416], [7.365, 2.613, 7.705], [4.98, 5.222, 11.168], [4.688, 10.034, 8.047], [2.852, 9.737, 9.977], [5.613, 7.634, 12.828], [0.685, 7.9, 10.426], [3.12, 10.717, 12.345], [10.065, 7.369, 8.027], [2.804, 2.816, 5.427], [7.881, 3.848, 8.623], [5.139, 0.631, 10.256], [9.032, 8.031, 14.165], [1.689, 9.894, 7.438], [1.978, 3.761, 7.704], [2.934, 8.191, 12.056], [6.99, 6.95, 10.751], [3.549, 8.567, 6.158], [7.71, 10.076, 8.094], [2.632, 0.712, 13.804], [2.606, 6.825, 12.821], [2.926, 2.761, 8.573], [8.186, 3.61, 5.408], [1.425, 3.113, 6.318], [5.081, 8.492, 10.212], [10.142, 8.787, 11.308], [9.359, 8.166, 12.565], [6.13, 8.172, 11.416], [0.855, 3.46, 11.188], [6.151, 1.645, 12.381], [2.346, 9.579, 11.498], [9.304, 6.249, 5.664], [7.235, 2.443, 6.083], [7.643, 9.903, 6.484], [7.726, 0.898, 5.792], [9.129, 3.631, 9.73], [2.551, 5.589, 11.732], [0.268, 4.088, 5.748], [0.856, 7.983, 5.849], [8.596, 4.924, 23.145], [6.956, 9.651, 18.086], [2.052, 3.171, 22.769], [9.809, 3.234, 17.351], [8.594, 1.424, 23.141], [0.58, 10.172, 21.384], [9.967, 8.421, 21.67], [2.293, 1.069, 19.007], [4.736, 1.336, 19.538], [0.578, 3.173, 21.382], [5.923, 1.541, 17.716], [4.402, 8.766, 19.405], [0.578, 4.36, 13.914], [3.303, 10.179, 21.186], [2.004, 8.274, 16.887], [2.053, 10.172, 22.771], [2.053, 6.67, 22.765], [7.303, 6.671, 22.773], [6.074, 0.814, 15.854], [2.859, 6.754, 15.954], [4.719, 8.424, 21.668], [5.41, 8.415, 17.725], [3.347, 8.424, 23.137], [8.65, 10.224, 19.02], [0.9, 9.733, 16.16], [10.117, 10.356, 17.643], [7.299, 3.171, 22.77], [7.456, 1.469, 19.013], [8.453, 3.269, 18.968], [8.496, 6.541, 18.993], [0.904, 1.423, 23.197], [4.288, 6.439, 17.262], [3.347, 4.921, 23.136], [9.966, 1.422, 21.67], [0.693, 1.797, 17.993], [6.156, 8.426, 23.198], [5.829, 3.171, 21.38], [4.98, 8.704, 15.638], [9.835, 1.538, 19.552], [6.675, 6.92, 18.135], [3.418, 2.974, 19.116], [3.305, 6.673, 21.182], [7.571, 8.512, 14.55], [5.831, 6.674, 21.383], [4.714, 1.421, 21.67], [0.906, 4.925, 23.195], [9.177, 6.34, 14.342], [8.554, 10.172, 21.186], [7.302, 10.172, 22.77], [9.965, 4.922, 21.67], [8.597, 8.422, 23.143], [5.736, 4.97, 17.949], [0.906, 8.419, 23.196], [10.064, 4.714, 15.975], [7.185, 4.863, 14.12], [4.271, 10.445, 17.44], [1.685, 3.588, 18.509], [9.82, 4.97, 19.566], [7.003, 3.348, 17.428], [8.553, 6.672, 21.187], [0.581, 6.671, 21.376], [6.154, 4.922, 23.194], [1.284, 1.186, 16.266], [9.321, 6.051, 17.225], [4.718, 4.922, 21.666], [6.153, 1.421, 23.196], [3.3, 3.168, 21.183], [3.345, 1.424, 23.146], [4.491, 4.725, 19.493], [8.551, 3.176, 21.186], [9.382, 8.342, 19.476], [5.833, 10.173, 21.377], [7.676, 1.555, 14.44], [6.274, 6.16, 15.245], [4.04, 1.353, 14.392], [4.554, 3.099, 17.486], [8.592, 3.763, 14.936], [1.137, 6.978, 13.446], [5.957, 3.338, 14.319], [1.473, 5.436, 16.373], [2.633, 9.974, 14.875], [1.389, 3.235, 12.819], [3.623, 10.396, 19.247], [1.429, 5.857, 18.817], [7.251, 4.881, 19.352], [4.431, 10.451, 15.637], [10.102, 8.916, 14.973], [4.865, 2.489, 13.286], [5.993, 7.739, 14.513], [3.551, 6.537, 14.105], [10.413, 5.797, 13.105]]}, "run_times": ["melt and quench of 2 cells with the learned potential PET-MAD, 64 runs (163 atoms): 2,264 to 5,360 s each on 4 vCPUs (AMD EPYC, Intel Xeon).", "r²SCAN relaxation, 128 runs (163 atoms): 98 to 851 s each on 16 vCPUs (AMD EPYC, Intel Xeon).", "HSE06 single point, 4 runs (163 atoms): 408 to 839 s each on 16 vCPUs (AMD EPYC, Intel Xeon)."]}